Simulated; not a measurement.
{"formula": "BiCd3GaO6", "space_group": "R3m", "property": "relaxed structure and formation energy", "method": {"name": "r²SCAN", "program": "dft", "known_error": "On oxides and halides in our tests, it missed measured formation enthalpies by 0.07 eV per atom and volumes by 1% on average. Its competing phases and elements may have used any of our builds. Put on one zero, their energies agreed within 0.13 meV per atom in nine of ten, but about one magnetic run in fifty ended in another state."}, "notes": ["A learned potential took the relaxation's first steps, and DFT finished it. No distortion of lower symmetry was looked for, except any that an order of spins or orbitals brings, so the crystal may be unstable against one.", "The values with spin–orbit coupling rest on a further run, with no atom moved. All the others leave it out. In our tests on four compounds of Pb, formation energies lay 0.12 eV per atom below measured enthalpies on average without the coupling, and 0.03 below with it.", "The hull is built from a list of measured and predicted phases of these elements, in the same method. Most of those were relaxed by a learned potential and then loosely by DFT, which in a few left the potential's cell as it was.", "Without spin–orbit coupling, which lowers free atoms of Tl, Pb, Bi and Po, the cohesive energy is too high.", "A label such as Cd1 counts that element's sites, in the structure's order.", "Our list of phases has no other structure of this formula, so none was compared.", "The gap of an oxide of Zn, Cd, In or tetravalent Sn in r²SCAN is often half the real one."], "caution": "Some of these results are doubtful; see the notes after them.", "values": {"formation_energy_eV_per_atom": -1.36, "energy_above_hull_meV_per_atom": 100, "cohesive_energy_eV_per_atom": 3.67, "band_gap_eV": 0.47, "gap_is_direct": false, "least_direct_gap_eV": 1.46, "density_g_per_cm3": 7.13, "volume_Å3_per_atom": 15.07, "magnetic_order": "none", "formation_energy_with_spin_orbit_eV_per_atom": -1.313, "band_gap_with_spin_orbit_eV": 0.38, "least_direct_gap_with_spin_orbit_eV": 1.4, "dimensions_of_bonding": 3, "is_polar": true, "nearest_neighbours_Å": {"Ga–O": 1.88, "Cd–O": 2.18, "Bi–O": 2.39}, "neighbours": {"Bi": "6 O at 2.39 Å [BiO₆ octahedron, angles 82 to 98°]", "Cd1 and Cd2": "5 O (4 at 2.18 to 2.19 and 1 at 2.55 Å) [distorted CdO₅ trigonal bipyramid]", "Cd3": "4 O (1 at 2.19 and 3 at 2.20 Å) [CdO₄ tetrahedron]", "Ga": "5 O (2 at 1.88 and 3 at 2.08 Å)", "O1": "4 Cd (1 at 2.19 and 3 at 2.20 Å)", "O2": "3 Ga at 2.08 Å and 2 Cd at 2.55 Å", "O3 and O4": "1 Cd at 2.18 to 2.19 Å and 3 Bi at 2.39 Å", "O5 and O6": "1 Ga at 1.88 Å and 3 Cd at 2.19 Å"}, "shortest_distances_of_other_pairs_Å": {"Cd–Ga": 3.29, "Cd–Cd": 3.56, "Bi–Bi": 3.61, "Ga–Ga": 3.61, "Bi–Cd": 3.95}, "lowest_mixture_of_other_formulas": [{"formula": "CdO", "space_group": "Fm-3m", "share_of_atoms": 0.5, "formation_energy_eV_per_atom": -1.257, "structure_is_from": "the Materials Project"}, {"formula": "Bi2Ga4O9", "space_group": "Pbam", "share_of_atoms": 0.341, "formation_energy_eV_per_atom": -1.841, "structure_is_from": "the Materials Project"}, {"formula": "Bi2CdO4", "space_group": "I4_1/amd", "share_of_atoms": 0.159, "formation_energy_eV_per_atom": -1.282, "structure_is_from": "the Materials Project"}], "energy_above_that_mixture_meV_per_atom": 100}, "structure": {"cell": {"a": 3.607, "c": 44.142}, "sites": [["Bi", "3a", 0, 0, 0], ["Cd", "3a", 0, 0, 0.1416], ["Cd", "3a", 0, 0, 0.2573], ["Cd", "3a", 0, 0, 0.7428], ["Ga", "3a", 0, 0, 0.8661], ["O", "3a", 0, 0, 0.0919], ["O", "3a", 0, 0, 0.1994], ["O", "3a", 0, 0, 0.3067], ["O", "3a", 0, 0, 0.6932], ["O", "3a", 0, 0, 0.8234], ["O", "3a", 0, 0, 0.9087]], "relaxed_in": "r²SCAN", "before_relaxation": {"source": "a calculated one, made by putting other elements into a structure from the Materials Project or the Crystallography Open Database and relaxing it with the learned potential PET-OMat", "space_group": "R3m", "cell": {"a": 3.655, "c": 44.797}, "sites": [["Bi", "3a", 0, 0, 0], ["Cd", "3a", 0, 0, 0.1415], ["Cd", "3a", 0, 0, 0.2576], ["Cd", "3a", 0, 0, 0.7424], ["Ga", "3a", 0, 0, 0.8662], ["O", "3a", 0, 0, 0.0918], ["O", "3a", 0, 0, 0.1996], ["O", "3a", 0, 0, 0.307], ["O", "3a", 0, 0, 0.6928], ["O", "3a", 0, 0, 0.8234], ["O", "3a", 0, 0, 0.909]]}}, "notes_on_the_results": {"notes": ["With a gap as narrow as this crystal's, r²SCAN can put the wrong valley lowest, as it does in Ge.", "Through its 6 O, Bi shares edges with 6 Bi, and corners with 6 Cd. Through its 5 O, Cd1 shares edges with 3 Ga, and corners with 10 Cd (Cd–O–Cd 109 to 180°). Through its 5 O, Cd2 shares edges with 3 Ga, and corners with 3 Bi and 7 Cd (Cd–O–Cd 111 to 180°). Through its 4 O, Cd3 shares corners with 3 Bi and 9 Cd (Cd–O–Cd 109 to 110°). Through its 5 O, Ga shares edges with 6 Cd, and corners with 6 Ga (Ga–O–Ga 120°).", "The formation energy is relative to rhombohedral Bi, hcp Cd, α-Ga and O₂ molecules.", "No moments survive from a start with parallel spins.", "The band gap is indirect, from a point near k = (0.33, 0.33, 0) to the zone-boundary point k = (0, 0, 1.5). The least direct gap lies at the zone-boundary point k = (0, 0, 1.5). Here k is in the reciprocal axes of the conventional cell."]}, "run_times": {"relaxation_and_ground_state": ["The learned potential PET-MAD, first guess at the structure, which DFT may not use (11 atoms): 11 s on 4 vCPUs (Intel Xeon).", "r²SCAN single point, 3 runs (11 atoms): from 7 s (100 k-points) to 33 s (64 k-points, spin-polarised) on 4 vCPUs, summing to 49 s.", "r²SCAN relaxation (11 atoms, 128 k-points, 5 steps): 13 s on 4 vCPUs (AMD EPYC).", "r²SCAN single point with band energies, 2 runs (11 atoms, 169 k-points): 10 s (bands at 19 k-points) and 30 s (bands at 89 k-points) on 4 vCPUs.", "r²SCAN+SOC single point with band energies (11 atoms, 100 k-points, bands at 9 k-points): 12 s on 16 vCPUs (Intel Xeon).", "Together these used 11 vCPU-minutes."]}}